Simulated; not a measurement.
{"formula": "LaAcO2Te", "space_group": "I4mm", "property": "spin–orbit splittings at the band edges", "method": {"name": "r²SCAN with spin–orbit coupling", "program": "dft", "known_error": "In our tests on 11 semiconductors with no atom heavier than tellurium, r²SCAN's split-off energies were typically 5% under the measured ones (in Carrier and Wei, arXiv:cond-mat/0403409), while its gaps are usually too narrow, and its spin splittings have had only one test against measurement (Sakano et al., arXiv:1205.3005)."}, "notes": ["The bands, and so the gap, were made self-consistent with spin–orbit coupling, with no atom moved.", "Coordinates of k are in the reciprocal axes of the conventional cell.", "The remaining notes are on the crystal's structure and ground state.", "The gap in r²SCAN is typically 20 to 30% too narrow, by our tests.", "With spin–orbit coupling a gap in r²SCAN is usually too narrow, so it needn't be nearer the real one than the gap without."], "values": {"r²SCAN_gap_without_the_coupling_eV": 2.55, "r²SCAN_gap_with_the_coupling_eV": 2.32, "valence_top_at": "Γ", "conduction_bottom_at": "zone-boundary point k = (0, 0, 1)", "valence_spin_splitting_meV": 0, "valence_spin_splitting_coefficient_α_eV_Å": "under 0.05", "conduction_spin_splitting_meV": 0, "conduction_spin_splitting_coefficient_α_eV_Å": 0.07}, "structure": {"cell": {"a": 4.194, "c": 13.407}, "sites": [["La", "2a", 0, 0, 0], ["Ac", "2a", 0, 0, 0.3165], ["O", "4b", 0, 0.5, 0.4134], ["Te", "2a", 0, 0, 0.6572]], "relaxed_in": "r²SCAN", "starting_structure": "a calculated one from the Alexandria database"}, "ground_state": {"method": "r²SCAN", "program": "dft", "energy_above_hull_meV_per_atom": 6, "magnetic_order": "none"}, "notes_on_the_results": {"notes": ["Without the coupling, neither edge is a threefold level that lies clear of the other bands, so no split-off energy is given.", "Spins at the valence edge: the band's two branches lie within 1 meV of each other. Near Γ they have no splitting that is linear in k, or one with a coefficient under 0.05 eV Å.", "Spins at the conduction edge: the band's two branches lie within 1 meV of each other. Near the zone-boundary point k = (0, 0, 1) they part by 2αk, with a linear coefficient α of 0.07 eV Å across [0 0 1] and next to nothing along it. The spins circle round the point at right angles to k, in Rashba's pattern. Their component along any one axis makes up at most 50% of their squared length, with each direction of k weighted by its splitting squared. Rashba's pattern makes up 100% of the spins' squared length, with the same weights."]}, "run_times": {"this_property": ["r²SCAN+SOC single point with band energies (5 atoms, 72 k-points, with a search for the band edges over many further k-points): 17 s on 16 vCPUs (AMD EPYC)."]}}